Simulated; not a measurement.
{"formula": "Co5Ge7", "space_group": "I4mm", "property": "electric field gradients and quadrupole couplings", "method": {"name": "r²SCAN", "program": "dft", "known_error": "In our tests on 74 crystals, 83 quadrupole couplings of various elements lay typically 10% from the measured ones, and within 25% four times in five, though small ones can be far off."}, "notes": ["The gradients are for atoms at rest. Vzz is the tensor's principal value of largest size. A coupling is the size of eQVzz/h, for the isotope's tabulated quadrupole moment Q (Stone, IAEA, INDC(NDS)-0833, 2021). A site's number counts its element's sites in the structure's order.", "The remaining notes are on the crystal's structure and ground state.", "r²SCAN puts the magnetic metals Cr, Fe and Co too low in energy beside many of their compounds, so one that has been made can seem unstable, most of all where that element is among its competing phases."], "caution": "Some of these results are doubtful; see the notes after them.", "values": {"sites": {"Co1": {"Vzz_1e21_V_per_m2": -1.15, "asymmetry": 0.0, "Vzz_axis": "along c (towards a neighbouring Ge)", "isotope": "59Co", "quadrupole_coupling_size_MHz": 11.7, "highest_NQR_line_MHz": 2.51}, "Co2": {"Vzz_1e21_V_per_m2": -1.95, "asymmetry": 0.26, "Vzz_axis": "at right angles to c", "isotope": "59Co", "quadrupole_coupling_size_MHz": 19.8, "highest_NQR_line_MHz": 4.21}, "Ge1": {"Vzz_1e21_V_per_m2": -15.3, "asymmetry": 0.0, "isotope": "73Ge", "quadrupole_coupling_size_MHz": 72.4, "highest_NQR_line_MHz": 12.1}, "Ge2": {"Vzz_1e21_V_per_m2": -2.03, "asymmetry": 0.7, "isotope": "73Ge", "quadrupole_coupling_size_MHz": 9.64, "highest_NQR_line_MHz": 1.54}, "Ge3": {"Vzz_1e21_V_per_m2": -16.4, "asymmetry": 0.42, "isotope": "73Ge", "quadrupole_coupling_size_MHz": 77.9, "highest_NQR_line_MHz": 12.8}}}, "structure": {"cell": {"a": 7.544, "c": 5.742}, "sites": [["Co", "2a", 0, 0, 0], ["Co", "8d", 0.2427, 0, 0.3241], ["Ge", "2a", 0, 0, 0.6039], ["Ge", "4b", 0, 0.5, 0.0798], ["Ge", "8c", 0.2151, 0.2151, 1.0002]], "relaxed_in": "r²SCAN", "starting_structure": "a guess, made by putting other elements into a known structure and scaling its cell"}, "ground_state": {"method": "r²SCAN", "program": "dft", "energy_above_hull_meV_per_atom": 34, "magnetic_order": "none"}, "notes_on_the_results": {"notes": ["By Löwdin's projections, Co1's d orbitals hold 8.04 electrons, and dxy + dx²−y² − (dxz + dyz)/2 − dz² is −0.02, with z along the axis of Vzz; Co2's d orbitals hold 8.03 electrons, and dxy + dx²−y² − (dxz + dyz)/2 − dz² is −0.03, with z along the axis of Vzz. These counts move charge from anions to cations, so they compare only between sites with like neighbours, and to about 0.03 electron. A positive imbalance makes Vzz more positive, but uneven p orbitals, which aren't counted, often outweigh it.", "At Ge1, Ge2 and Ge3, a coarser mesh of k-points may change the gradient by up to a quarter, or by 0.04 × 10²¹ V/m² where it is small."]}, "run_times": {"this_property": ["r²SCAN single point with electric field gradients (12 atoms, 11×11×11 k-mesh): 17 s on 16 vCPUs (AMD EPYC).", "r²SCAN single point with electric field gradients (12 atoms, 9×9×9 k-mesh): 41 s on 4 vCPUs (AMD EPYC).", "r²SCAN single point (12 atoms, 9×9×9 k-mesh): 58 s on 4 vCPUs (AMD EPYC).", "Together these used 11 vCPU-minutes."]}}